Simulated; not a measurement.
{"formula": "HfZr2Ni4P4", "space_group": "Pm", "property": "Bader charges", "method": {"name": "r²SCAN, with Bader's analysis of the density", "program": "our DFT code", "known_error": "In our tests on over 100 crystals, our DFT code's and VASP's mean charges of an element differed by 0.01 e in the median, and by about 0.3 e at most, in perchlorates, where our DFT code's match a calculation with all the electrons."}, "notes": ["Sites are numbered by element in the order of the structure's list, and are given only where an element's atoms differ by 0.05 e or more.", "A Bader charge is not an oxidation state: in a salt it's usually smaller, and in an alloy it also counts how the atoms share the space.", "Our own script averages the atoms' charges, and gives any maximum of the density on a bond between two like atoms of a non-metal or metalloid to those atoms.", "Electrons between the atoms, as in an electride, count as an atom's unless the density has a maximum there.", "The values leave out spin–orbit coupling."], "structure": {"cell": {"a": 6.247, "b": 3.689, "c": 6.979, "beta": 91.22}, "sites": [["Hf", "1a", 0, 0, 0], ["Zr", "1a", 0.4938, 0, 0.8471], ["Zr", "1b", 0.5359, 0.5, 0.475], ["Ni", "1a", 0.3816, 0, 0.2247], ["Ni", "1a", 0.88, 0, 0.6046], ["Ni", "1b", 0.1579, 0.5, 0.7171], ["Ni", "1b", 0.6658, 0.5, 0.1053], ["P", "1a", 0.2375, 0, 0.5334], ["P", "1a", 0.7647, 0, 0.2887], ["P", "1b", 0.2875, 0.5, 0.0538], ["P", "1b", 0.7953, 0.5, 0.7867]], "relaxed_in": "r²SCAN", "starting_structure": "a calculated one from the Open Quantum Materials Database"}, "values": {"mean_charges_e": {"Hf": 1.75, "Zr": 1.64, "Ni": -0.12, "P": -1.13}, "charges_of_unlike_sites_e": {"Zr1": 1.6, "Zr2": 1.68, "Ni1": -0.15, "Ni2": -0.04, "Ni3": -0.13, "Ni4": -0.18, "P1": -1.0, "P2": -0.98, "P3": -1.2, "P4": -1.35}, "mean_basin_volumes_Å3": {"Hf": 12.9, "Zr": 12.8, "Ni": 12.2, "P": 18.4}}, "ground_state": {"method": "r²SCAN", "program": "our DFT code", "energy_above_hull_meV_per_atom": 97, "magnetic_order": "none"}, "run_times": {"this_property": ["Our DFT code, r²SCAN single point with Bader charges (11 atoms, 540 k-points): 50 s on 16 vCPUs (Intel Xeon)."]}}